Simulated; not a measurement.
{"series": "A molecule parts over two of the surface's atoms (the etchant: HF; the proton's relay: H₂O; the cation's halogens: F; the atoms to which its halves are drawn: a cation and NH)", "what_changes": "the surface and its site", "about": "These values are gathered from the members' own records, and the series may have further members that aren't given here. A pair of members is compared in the methods that have both. The methods disagree on it if two put it in opposite orders, each by more than any stated margin, and it's otherwise too close to tell if one is within that margin. Signs are counted likewise. A percentage is null where the mean size is within the margin. Agreement between methods doesn't show that they're right.", "quantities": [{"quantity": "the adsorption energy, in eV", "methods_and_checks": ["Plane-wave PAW DFT on slabs in VASP 6.6.1, with no zero-point terms. A learned potential proposed the structures, r²SCAN+rVV10 converged them, and any other method is a single point on those. This sort of step hasn't been checked against measurements. Where 17 saddles from the same search were set against experiments, mostly for small molecules on silicon and metals, r²SCAN+rVV10's energy from the gas was off by 0.38 eV on average (70% of their mean size), and too low in 16. These checks, and any counts of repeated searches, are from calculations in our DFT code, another code. The quickest 26 of 28 steps that were searched afresh in both codes had the same sort of outcome, though in one a search found only a part of the path. Their r²SCAN+rVV10 barriers and other energies differed by a mean 0.018 eV (under 2%), and by at most 0.05 eV but for two reaction energies (0.13 and 0.28 eV), whose searches probably found different products. The other 2 weren't compared. RPBE has no dispersion term, so can put a state that dispersion binds, as it does a large adsorbed molecule, far too high. The methods' agreement is therefore also counted without it."], "members": [{"member": "AlN(10-10), with one F on each top Al and one H on each top N; site 1, Al and NH", "r²SCAN+rVV10": -1.27, "HSE06-D3(BJ)": -1.12, "rev-vdW-DF2": -1.11, "RPBE": -0.52}, {"member": "GaN(10-10), with one F on each top Ga and one H on each top N; site 1, Ga and NH", "note": "Its own record lists a doubt. Its path starts with one bond already parted, for which no saddle was located.", "r²SCAN+rVV10": -1.41, "HSE06-D3(BJ)": -1.26, "rev-vdW-DF2": -1.23, "RPBE": -0.64}], "agreement": {"margin": 0.03, "all methods but RPBE": {"on_each_member's_sign": {"agree": 2, "disagree": 0}, "on_each_pair's_order": {"agree": 1, "disagree": 0}}, "all methods": {"on_each_member's_sign": {"agree": 2, "disagree": 0}, "on_each_pair's_order": {"agree": 1, "disagree": 0}}, "HSE06-D3(BJ) against r²SCAN+rVV10": {"on_each_member's_sign": {"agree": 2, "disagree": 0}, "on_each_pair's_order": {"agree": 1, "disagree": 0}, "mean_difference": 0.15, "mean_absolute_difference_as_percent_of_the_mean_size": 11.2, "mean_absolute_difference_in_changes_between_members_as_percent_of_their_mean_size": 0.0}, "rev-vdW-DF2 against r²SCAN+rVV10": {"on_each_member's_sign": {"agree": 2, "disagree": 0}, "on_each_pair's_order": {"agree": 1, "disagree": 0}, "mean_difference": 0.17, "mean_absolute_difference_as_percent_of_the_mean_size": 12.7, "mean_absolute_difference_in_changes_between_members_as_percent_of_their_mean_size": 14.3}, "RPBE against r²SCAN+rVV10": {"on_each_member's_sign": {"agree": 2, "disagree": 0}, "on_each_pair's_order": {"agree": 1, "disagree": 0}, "mean_difference": 0.76, "mean_absolute_difference_as_percent_of_the_mean_size": 56.7, "mean_absolute_difference_in_changes_between_members_as_percent_of_their_mean_size": 14.3}}}, {"quantity": "the reaction energy, in eV", "methods_and_checks": ["Plane-wave PAW DFT on slabs in VASP 6.6.1, with no zero-point terms. A learned potential proposed the structures, r²SCAN+rVV10 converged them, and any other method is a single point on those. This sort of step hasn't been checked against measurements. Where 17 saddles from the same search were set against experiments, mostly for small molecules on silicon and metals, r²SCAN+rVV10's energy from the gas was off by 0.38 eV on average (70% of their mean size), and too low in 16. These checks, and any counts of repeated searches, are from calculations in our DFT code, another code. The quickest 26 of 28 steps that were searched afresh in both codes had the same sort of outcome, though in one a search found only a part of the path. Their r²SCAN+rVV10 barriers and other energies differed by a mean 0.018 eV (under 2%), and by at most 0.05 eV but for two reaction energies (0.13 and 0.28 eV), whose searches probably found different products. The other 2 weren't compared. RPBE has no dispersion term, so can put a state that dispersion binds, as it does a large adsorbed molecule, far too high. The methods' agreement is therefore also counted without it."], "members": [{"member": "AlN(10-10), with one F on each top Al and one H on each top N; site 1, Al and NH", "r²SCAN+rVV10": 0.85, "HSE06-D3(BJ)": 1.01, "rev-vdW-DF2": 0.99, "RPBE": 1.51}, {"member": "GaN(10-10), with one F on each top Ga and one H on each top N; site 1, Ga and NH", "note": "Its own record lists a doubt.", "r²SCAN+rVV10": 0.71, "HSE06-D3(BJ)": 0.92, "rev-vdW-DF2": 0.89, "RPBE": 1.41}], "agreement": {"margin": 0.03, "all methods but RPBE": {"on_each_member's_sign": {"agree": 2, "disagree": 0}, "on_each_pair's_order": {"agree": 1, "disagree": 0}}, "all methods": {"on_each_member's_sign": {"agree": 2, "disagree": 0}, "on_each_pair's_order": {"agree": 1, "disagree": 0}}, "HSE06-D3(BJ) against r²SCAN+rVV10": {"on_each_member's_sign": {"agree": 2, "disagree": 0}, "on_each_pair's_order": {"agree": 1, "disagree": 0}, "mean_difference": 0.185, "mean_absolute_difference_as_percent_of_the_mean_size": 23.7, "mean_absolute_difference_in_changes_between_members_as_percent_of_their_mean_size": 35.7}, "rev-vdW-DF2 against r²SCAN+rVV10": {"on_each_member's_sign": {"agree": 2, "disagree": 0}, "on_each_pair's_order": {"agree": 1, "disagree": 0}, "mean_difference": 0.16, "mean_absolute_difference_as_percent_of_the_mean_size": 20.5, "mean_absolute_difference_in_changes_between_members_as_percent_of_their_mean_size": 28.6}, "RPBE against r²SCAN+rVV10": {"on_each_member's_sign": {"agree": 2, "disagree": 0}, "on_each_pair's_order": {"agree": 1, "disagree": 0}, "mean_difference": 0.68, "mean_absolute_difference_as_percent_of_the_mean_size": 87.2, "mean_absolute_difference_in_changes_between_members_as_percent_of_their_mean_size": 28.6}}}]}